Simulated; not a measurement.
{"formula": "Ag2CoI4", "space_group": "I-42m", "property": "electric field gradients and quadrupole couplings", "method": {"name": "r²SCAN+U+rVV10 (U = 2.3 eV on Co)", "program": "dft", "known_error": "In our tests on 74 crystals, none a known magnet or with a U, 83 quadrupole couplings lay typically 10% from the measured ones, but small ones can be far off, and in four salts with nearly degenerate d orbitals Fe's Mössbauer splittings were mostly 1.6 to 3 times too large."}, "notes": ["The gradients are for atoms at rest. Vzz is the tensor's principal value of largest size. A coupling is the size of eQVzz/h, for the isotope's tabulated quadrupole moment Q (Stone, IAEA, INDC(NDS)-0833, 2021).", "Spin–orbit coupling is left out, which can move the gradients at and beside I. In our tests it moved some heavy elements' by next to nothing, and Bi's in Bi₂Se₃ by over half.", "The gradients are those of the magnetic state, whose order, uneven filling of the orbitals or slight distortion can give a site a gradient or an asymmetry that the structure's symmetry forbids. Where it makes a site's atoms differ, the largest is given. An NQR line leaves out the hyperfine field of that order, which would split it.", "The remaining notes are on the crystal's structure and ground state.", "In our tests on five chlorides and bromides, the gap in r²SCAN with a U was up to 1.5 eV too narrow.", "With spin–orbit coupling a gap in r²SCAN+U+rVV10 is usually too narrow, so it needn't be nearer the real one than the gap without.", "r²SCAN+U+rVV10 can choose the wrong magnetic order, or give one to a crystal that really has none."], "caution": "The crystal's structure or ground state is in some doubt; see the notes after the results.", "structure": {"cell": {"a": 6.392, "c": 12.023}, "sites": [["Ag", "4d", 0, 0.5, 0.25], ["Co", "2a", 0, 0, 0], ["I", "8i", 0.2494, 0.2494, 0.1105]], "relaxed_in": "r²SCAN+U+rVV10 (U = 2.3 eV on Co)", "starting_structure": "a calculated one, made by putting other elements into a structure from the Materials Project or the Crystallography Open Database and relaxing it with the learned potential PET-OMat"}, "values": {"sites": {"Ag": {"Vzz_1e21_V_per_m2": -0.79, "asymmetry": 0.0}, "Co": {"Vzz_1e21_V_per_m2": 2.0, "asymmetry": 0.0, "isotope": "59Co", "quadrupole_coupling_size_MHz": 20.3, "highest_NQR_line_MHz": 4.35}, "I": {"Vzz_1e21_V_per_m2": -20.4, "asymmetry": 0.72, "Vzz_axis": "at 77° to its shortest bond (to Co)", "isotope": "127I", "quadrupole_coupling_size_MHz": 340, "highest_NQR_line_MHz": 94.2}}}, "ground_state": {"method": "r²SCAN+U+rVV10", "program": "dft", "energy_above_hull_meV_per_atom": 10, "magnetic_order": "antiferromagnetic"}, "notes_on_the_results": {"notes": ["By Löwdin's projections, I's p orbital along the axis of Vzz holds 1.90 electrons, and the two across it 1.78 each on average. These counts move charge from anions to cations, so they compare only between sites with like neighbours, and to about 0.03 electron. In our tests an imbalance of under 0.2 electron followed the gradient poorly.", "The remaining notes are on the crystal's structure and ground state.", "The electrons with a U may settle in several states, and this is the lowest that a search found in this cell."]}, "run_times": {"this_property": ["r²SCAN+U+rVV10 single point with electric field gradients (14 atoms, 72 k-points, spin-polarised): 39 s on 16 vCPUs (Intel Xeon).", "r²SCAN+U+rVV10 single point (14 atoms, 72 k-points, spin-polarised): 65 s on 16 vCPUs (Intel Xeon).", "Together these used 28 vCPU-minutes."]}}